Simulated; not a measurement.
{"material": "amorphous Si₀.₈Zr₀.₂O₂ on monolayer MoS₂", "family": "amorphous insulators on monolayer channels", "design": {"channel": "MoS2", "host": "Si", "guest": "Zr", "share": 0.2, "nitrogen": 0}, "what": "one periodic stack of amorphous Si₀.₈Zr₀.₂O₂ and monolayer MoS₂, with two interfaces", "formula": "Mo12Zr8H8O84S24Si32", "method": "A stack is periodic, with one perfect trigonal prismatic sheet of 12 formula units between the two faces of a film of the insulator. The film was melted and quenched alone by the learned potential PET-MAD, with every mass set to 25 u, and four hydrogens on each face, which extra anions balance (two H₂O in an oxide). Restraints kept it within 21 Å, the anions apart, and each hydrogen on an anion near its face. That potential, with D3's dispersion, laid the sheet on the film and set the stack's height. Then r²SCAN+rVV10 relaxed its atoms for up to about eight steps at Γ, and r²SCAN at one other k-point lined up the sheet and the film's middle by the potentials at their atoms. The insulator's edges are medians over 6 cells of the glass alone, which PET-MAD quenched and r²SCAN relaxed. They are from PBE0 with 1/ε∞ of exact exchange, in one snapshot of PET-MAD's zero-point and 300 K vibrations. The sheet is cut from the 2H crystal, as r²SCAN+rVV10 relaxes that. Its edges are the free sheet's in HSE06, each moved as spin–orbit coupling moves r²SCAN's. The code is our DFT code, but for the crystal, the spin–orbit shifts and the glass's ε∞, which are VASP's.", "check_against_measurements": {"summary": "This method failed its check, against 20 barriers for holes by photoemission on MoS₂ and WS₂ of one or more layers. A change of insulator was 1.31 eV off (root mean square), where 0.5 was allowed and predicting no change gives 1.28. The values were 1.0 eV off, and the worst, one each of TiO₂ and ZnO, 2.5 eV. Three changes of channel on silica were 0.95 eV off, against 0.57. Six conduction edges by internal photoemission were from 0.4 eV too low to 1.4 eV too high. These figures are from before hydrogen was tethered to the anions in the melt. The channel's gap, which the barrier for electrons subtracts, is unchecked, as are the density, the permittivity and the bonds.", "properties": {}}, "caveats": ["The barriers rest on the dipoles of the film's faces, which the potential and the assumed amount of hydrogen set, and the standard errors leave that out. The potential feels no long-range field, and nothing keeps a film unpolarised. So a stack's barriers are for the film's middle, between faces whose own can differ by 2 eV. An insulator that is grown on a sheet may meet it quite differently, and its screening of the sheet's gap isn't included.", "A stack has a gap if r²SCAN gives it over 0.3 eV at its one k-point. The others are averaged in, and the mean is unsound if they are the majority.", "By our own rule, a cell is partly crystallised if its cations' strongest Bragg peak is over half a perfect crystal's. Glassy ones have 0.15 to 0.4 of it, and some lie between.", "The hybrid's gaps of these glasses can miss those of real films by about 2 eV either way. Silica's is 9.9 eV against a measured 8.9 (Afanas'ev and Stesmans, 2000).", "The quick quench leaves defects in some films, such as molecules of water, or silicon with under four anions."], "against_photoemission": "This very pair wasn't compared. In the check's SiO₂ on monolayer MoS₂, the insulator's conduction edge over the channel's valence edge is 1.41 eV above one group's measured value. In the check's SiO₂ on multilayer MoS₂, the insulator's conduction edge over the channel's valence edge is 0.97 eV above one group's measured value. This design may miss by another amount.", "this_stack": {"electron_barrier_ev": 3.183, "hole_barrier_ev": 3.71, "r2scan_gap_at_one_k_point_ev": 2.136}, "mean_of_all_stacks": {"electron_barrier_ev": 2.997, "hole_barrier_ev": 3.896, "percent_with_a_gap": 100.0}, "partly_crystallised": false, "strongest_bragg_peak_of_the_cations": 0.222, "closest_pair_across_without_hydrogen": {"atoms": "S–O", "angstrom": 3.09}, "hydrogens_on_no_anion": 0, "oxygens_with_two_or_more_hydrogens": 1, "silicons_with_under_four_anions": 0, "quench_ps": 13.8, "structure_from_learned_potential": {"lattice_angstrom": [[11.0, 0.0, 0.0], [-5.5, 9.526, 0.0], [0.0, 0.0, 27.413]], "sites_fractional": [["Mo", 0.1614, 0.6648, 0.058], ["S", 0.8283, 0.3316, 0.0016], ["S", 0.8271, 0.3321, 0.1149], ["Mo", 0.3279, 0.9977, 0.0584], ["S", 0.9948, 0.6651, 0.0013], ["S", 0.9947, 0.6647, 0.1147], ["Mo", 0.1609, 0.1657, 0.0583], ["S", 0.8286, 0.833, 0.0011], ["S", 0.8273, 0.833, 0.1134], ["Mo", 0.3276, 0.4985, 0.0579], ["S", 0.9948, 0.1677, 0.0018], ["S", 0.9942, 0.1659, 0.115], ["Mo", 0.4942, 0.8315, 0.0578], ["S", 0.1608, 0.4981, 0.0015], ["S", 0.1619, 0.4994, 0.1149], ["Mo", 0.4938, 0.3318, 0.0577], ["S", 0.1608, 0.9978, 0.0024], ["S", 0.1609, 0.9984, 0.1149], ["Mo", 0.6598, 0.6645, 0.0574], ["S", 0.3268, 0.3316, 0.0012], ["S", 0.3282, 0.3327, 0.1147], ["Mo", 0.8279, 0.0005, 0.0577], ["S", 0.4935, 0.6651, 0.0009], ["S", 0.4944, 0.6654, 0.1144], ["Mo", 0.6615, 0.1652, 0.0581], ["S", 0.3275, 0.8314, 0.0013], ["S", 0.328, 0.8312, 0.1148], ["Mo", 0.8275, 0.4981, 0.0579], ["S", 0.4952, 0.1648, 0.0018], ["S", 0.4947, 0.166, 0.1146], ["Mo", 0.9946, 0.8311, 0.0581], ["S", 0.6609, 0.4982, 0.0009], ["S", 0.66, 0.4981, 0.1142], ["Mo", 0.9946, 0.3326, 0.0585], ["S", 0.661, 0.9989, 0.0012], ["S", 0.6606, 0.9986, 0.1145], ["O", 0.6227, 0.2297, 0.4608], ["O", 0.3608, 0.3531, 0.4582], ["O", 0.156, 0.7983, 0.6846], ["Si", 0.7218, 0.6211, 0.5746], ["O", 0.5863, 0.7677, 0.6951], ["Si", 0.872, 0.8509, 0.7735], ["O", 0.4529, 0.8991, 0.665], ["O", 0.659, 0.3804, 0.6551], ["O", 0.1195, 0.0361, 0.3459], ["Si", 0.3797, 0.8948, 0.8055], ["O", 0.5916, 0.6475, 0.3114], ["O", 0.3282, 0.7465, 0.8333], ["O", 0.6012, 0.1825, 0.2699], ["O", 0.8878, 0.7251, 0.5658], ["O", 0.0743, 0.6121, 0.7509], ["O", 0.3498, 0.0433, 0.7095], ["Si", 0.6805, 0.2372, 0.4053], ["O", 0.303, 0.7129, 0.3577], ["Si", 0.3036, 0.7704, 0.5656], ["Si", 0.5272, 0.7143, 0.517], ["Si", 0.9453, 0.5103, 0.4037], ["Si", 0.0018, 0.8751, 0.5436], ["Si", 0.1447, 0.7527, 0.4766], ["O", 0.2972, 0.089, 0.2689], ["Si", 0.1053, 0.2781, 0.563], ["O", 0.7692, 0.2649, 0.8174], ["O", 0.13, 0.9713, 0.5808], ["Si", 0.1776, 0.2898, 0.6621], ["O", 0.4281, 0.614, 0.4744], ["O", 0.4118, 0.5935, 0.7613], ["Zr", 0.7774, 0.016, 0.5529], ["Si", 0.8693, 0.7244, 0.3799], ["O", 0.6984, 0.6334, 0.6321], ["O", 0.8881, 0.9746, 0.7381], ["O", 0.6906, 0.466, 0.5627], ["Si", 0.2807, 0.1011, 0.3278], ["O", 0.8743, 0.6058, 0.6912], ["O", 0.0414, 0.6113, 0.4466], ["O", 0.1927, 0.6955, 0.5221], ["O", 0.3531, 0.0175, 0.3517], ["O", 0.069, 0.4243, 0.8133], ["Zr", 0.4536, 0.2379, 0.6871], ["O", 0.9388, 0.1909, 0.5751], ["O", 0.4933, 0.4938, 0.8734], ["Si", 0.0205, 0.7021, 0.7207], ["O", 0.7306, 0.0483, 0.6895], ["O", 0.91, 0.9496, 0.5305], ["O", 0.0186, 0.1709, 0.6765], ["O", 0.8378, 0.5677, 0.3911], ["O", 0.3113, 0.1125, 0.9043], ["O", 0.3211, 0.3552, 0.2399], ["Si", 0.3021, 0.0571, 0.5743], ["O", 0.617, 0.6558, 0.5437], ["Si", 0.3612, 0.4877, 0.4358], ["O", 0.0441, 0.5188, 0.3588], ["O", 0.6359, 0.0711, 0.396], ["O", 0.928, 0.0356, 0.4049], ["O", 0.4401, 0.7559, 0.5532], ["Si", 0.5888, 0.6918, 0.368], ["O", 0.2845, 0.9611, 0.8232], ["O", 0.1947, 0.1411, 0.8282], ["O", 0.5682, 0.8232, 0.3837], ["O", 0.912, 0.2302, 0.7495], ["O", 0.7923, 0.1268, 0.4805], ["O", 0.194, 0.2545, 0.6054], ["O", 0.883, 0.7487, 0.3222], ["Si", 0.1287, 0.5062, 0.6165], ["O", 0.7345, 0.7405, 0.3982], ["Zr", 0.7541, 0.6054, 0.276], ["O", 0.2203, 0.4764, 0.4127], ["O", 0.6719, 0.1557, 0.5549], ["O", 0.595, 0.5295, 0.7148], ["Si", 0.9237, 0.2755, 0.8062], ["O", 0.0734, 0.8399, 0.4976], ["Si", 0.6055, 0.9032, 0.6652], ["Si", 0.8863, 0.1056, 0.7131], ["O", 0.5404, 0.0237, 0.8032], ["Si", 0.7124, 0.5401, 0.6752], ["O", 0.0383, 0.0635, 0.9075], ["Si", 0.6045, 0.1963, 0.7971], ["Zr", 0.3946, 0.4302, 0.3057], ["O", 0.7915, 0.6817, 0.2123], ["O", 0.9517, 0.1649, 0.8376], ["Zr", 0.2289, 0.5949, 0.783], ["Zr", 0.7393, 0.9728, 0.4289], ["O", 0.6281, 0.2888, 0.3593], ["Si", 0.2552, 0.2046, 0.4851], ["O", 0.3437, 0.933, 0.5683], ["Si", 0.3234, 0.8903, 0.6982], ["O", 0.6678, 0.9126, 0.6104], ["O", 0.1794, 0.0946, 0.4408], ["O", 0.7035, 0.7343, 0.7749], ["O", 0.5885, 0.2503, 0.7448], ["O", 0.1789, 0.4417, 0.6615], ["O", 0.5683, 0.408, 0.2846], ["Si", 0.0304, 0.0761, 0.8487], ["Si", 0.6531, 0.3251, 0.3006], ["O", 0.6442, 0.8629, 0.4913], ["O", 0.93, 0.9194, 0.8266], ["Si", 0.0605, 0.0094, 0.401], ["O", 0.2419, 0.4755, 0.3169], ["Si", 0.5669, 0.655, 0.7376], ["Zr", 0.7771, 0.3613, 0.5892], ["O", 0.0015, 0.8419, 0.4091], ["O", 0.3486, 0.2637, 0.3439], ["O", 0.9636, 0.459, 0.6204], ["O", 0.4907, 0.221, 0.8321], ["O", 0.3285, 0.1477, 0.5228], ["O", 0.2857, 0.853, 0.444], ["O", 0.9749, 0.7937, 0.7552], ["Zr", 0.405, 0.8965, 0.387], ["Si", 0.7352, 0.2312, 0.5011], ["O", 0.3028, 0.2914, 0.6928], ["Si", 0.3232, 0.1146, 0.8447], ["O", 0.8484, 0.3422, 0.4124], ["O", 0.8071, 0.4549, 0.2875], ["O", 0.3955, 0.1576, 0.6179], ["O", 0.8516, 0.3824, 0.5196], ["O", 0.1409, 0.2343, 0.5113], ["O", 0.2305, 0.6751, 0.6137], ["O", 0.4672, 0.5385, 0.3877], ["O", 0.3396, 0.8231, 0.7501], ["Si", 0.2013, 0.544, 0.3608], ["O", 0.1532, 0.4432, 0.5655], ["H", 0.8127, 0.7402, 0.1837], ["H", 0.2905, 0.1595, 0.2496], ["H", 0.5015, 0.1327, 0.2625], ["H", 0.2436, 0.359, 0.2254], ["H", 0.5209, 0.5699, 0.8506], ["H", 0.3928, 0.1294, 0.9228], ["H", 0.1287, 0.0784, 0.9183], ["H", 0.5152, 0.4296, 0.8569]]}, "structure_after_r2scan": {"lattice_angstrom": [[11.0, 0.0, 0.0], [-5.5, 9.526, 0.0], [0.0, 0.0, 27.413]], "sites_fractional": [["Mo", 0.1482, 0.6862, 0.0599], ["S", 0.8148, 0.3526, 0.0031], ["S", 0.8147, 0.3532, 0.1172], ["Mo", 0.3149, 0.019, 0.0606], ["S", 0.9812, 0.6859, 0.003], ["S", 0.9815, 0.6852, 0.1169], ["Mo", 0.1475, 0.186, 0.0601], ["S", 0.8152, 0.8531, 0.003], ["S", 0.8142, 0.8529, 0.1163], ["Mo", 0.3146, 0.5193, 0.0596], ["S", 0.9812, 0.1869, 0.0031], ["S", 0.9814, 0.1865, 0.1172], ["Mo", 0.4816, 0.8527, 0.06], ["S", 0.1476, 0.5193, 0.0029], ["S", 0.1488, 0.5197, 0.1169], ["Mo", 0.4807, 0.3526, 0.0596], ["S", 0.1482, 0.0183, 0.0042], ["S", 0.1479, 0.0193, 0.1174], ["Mo", 0.6475, 0.6853, 0.0596], ["S", 0.3136, 0.3519, 0.0025], ["S", 0.3145, 0.353, 0.1166], ["Mo", 0.8149, 0.0202, 0.06], ["S", 0.4814, 0.6862, 0.0027], ["S", 0.4812, 0.6854, 0.1167], ["Mo", 0.6487, 0.1862, 0.0603], ["S", 0.3149, 0.8531, 0.0031], ["S", 0.315, 0.8521, 0.1172], ["Mo", 0.8142, 0.5191, 0.0599], ["S", 0.482, 0.1854, 0.0036], ["S", 0.4817, 0.1868, 0.1171], ["Mo", 0.9814, 0.8521, 0.0602], ["S", 0.6478, 0.519, 0.0026], ["S", 0.6463, 0.5178, 0.1164], ["Mo", 0.9814, 0.353, 0.0602], ["S", 0.6484, 0.0197, 0.003], ["S", 0.648, 0.0193, 0.1171], ["O", 0.6272, 0.2232, 0.4593], ["O", 0.3647, 0.3473, 0.4584], ["O", 0.1573, 0.7914, 0.684], ["Si", 0.7238, 0.6151, 0.5742], ["O", 0.5903, 0.7622, 0.6944], ["Si", 0.8726, 0.8464, 0.7737], ["O", 0.4542, 0.8915, 0.664], ["O", 0.66, 0.3742, 0.6545], ["O", 0.1275, 0.0323, 0.3453], ["Si", 0.381, 0.8901, 0.8046], ["O", 0.5964, 0.6422, 0.3119], ["O", 0.3297, 0.7424, 0.8328], ["O", 0.6133, 0.1823, 0.2677], ["O", 0.8892, 0.7199, 0.565], ["O", 0.0761, 0.61, 0.752], ["O", 0.3516, 0.0368, 0.7085], ["Si", 0.6879, 0.2315, 0.4041], ["O", 0.3075, 0.7082, 0.359], ["Si", 0.3033, 0.7624, 0.5659], ["Si", 0.5282, 0.7086, 0.5172], ["Si", 0.9516, 0.5047, 0.4026], ["Si", 0.0031, 0.8687, 0.5421], ["Si", 0.1492, 0.7461, 0.4765], ["O", 0.3092, 0.0843, 0.2702], ["Si", 0.1069, 0.2706, 0.5624], ["O", 0.77, 0.2606, 0.8161], ["O", 0.1304, 0.9664, 0.5794], ["Si", 0.177, 0.2813, 0.6617], ["O", 0.4281, 0.6068, 0.475], ["O", 0.413, 0.5888, 0.76], ["Zr", 0.7793, 0.0081, 0.5522], ["Si", 0.875, 0.7189, 0.3794], ["O", 0.7019, 0.627, 0.6318], ["O", 0.8864, 0.9714, 0.7395], ["O", 0.692, 0.46, 0.5615], ["Si", 0.2898, 0.0972, 0.3286], ["O", 0.8763, 0.5982, 0.6911], ["O", 0.0491, 0.6065, 0.4451], ["O", 0.1927, 0.6864, 0.5224], ["O", 0.3609, 0.0137, 0.3537], ["O", 0.0699, 0.4187, 0.8126], ["Zr", 0.4542, 0.2317, 0.6867], ["O", 0.9404, 0.182, 0.5746], ["O", 0.517, 0.4856, 0.8669], ["Si", 0.0221, 0.6977, 0.7207], ["O", 0.7311, 0.0431, 0.6887], ["O", 0.9116, 0.9426, 0.5273], ["O", 0.0185, 0.1608, 0.6758], ["O", 0.844, 0.5621, 0.3902], ["O", 0.3107, 0.1046, 0.9029], ["O", 0.3204, 0.3374, 0.2419], ["Si", 0.303, 0.0505, 0.5738], ["O", 0.6183, 0.6506, 0.5441], ["Si", 0.3645, 0.4817, 0.436], ["O", 0.049, 0.5113, 0.3575], ["O", 0.6442, 0.0652, 0.3954], ["O", 0.9339, 0.03, 0.404], ["O", 0.4412, 0.7502, 0.5535], ["Si", 0.5941, 0.6856, 0.3684], ["O", 0.2848, 0.9561, 0.821], ["O", 0.1944, 0.1351, 0.8267], ["O", 0.5739, 0.8171, 0.3843], ["O", 0.9133, 0.2295, 0.7473], ["O", 0.796, 0.1204, 0.4801], ["O", 0.1954, 0.2474, 0.6049], ["O", 0.8869, 0.7448, 0.3217], ["Si", 0.1271, 0.4972, 0.6159], ["O", 0.7399, 0.7336, 0.3987], ["Zr", 0.7602, 0.6042, 0.2747], ["O", 0.2238, 0.4695, 0.4124], ["O", 0.6721, 0.1473, 0.5539], ["O", 0.5969, 0.5239, 0.7144], ["Si", 0.924, 0.2707, 0.8046], ["O", 0.0755, 0.832, 0.4967], ["Si", 0.6073, 0.8968, 0.6647], ["Si", 0.8865, 0.1008, 0.7127], ["O", 0.5421, 0.0185, 0.8022], ["Si", 0.7148, 0.5339, 0.6752], ["O", 0.0389, 0.0668, 0.9065], ["Si", 0.605, 0.1908, 0.7962], ["Zr", 0.4001, 0.4232, 0.3057], ["O", 0.7894, 0.6835, 0.2114], ["O", 0.9503, 0.1571, 0.8343], ["Zr", 0.2313, 0.5899, 0.7832], ["Zr", 0.7458, 0.9662, 0.4288], ["O", 0.6381, 0.2835, 0.3575], ["Si", 0.2586, 0.1983, 0.4848], ["O", 0.3425, 0.9248, 0.5685], ["Si", 0.325, 0.8834, 0.6974], ["O", 0.67, 0.9057, 0.6099], ["O", 0.1844, 0.0886, 0.4405], ["O", 0.7043, 0.7282, 0.7749], ["O", 0.59, 0.2453, 0.7436], ["O", 0.1763, 0.432, 0.6609], ["O", 0.5761, 0.4054, 0.2849], ["Si", 0.0309, 0.0715, 0.8477], ["Si", 0.6629, 0.3233, 0.299], ["O", 0.6441, 0.8561, 0.4909], ["O", 0.9309, 0.9122, 0.8271], ["Si", 0.0667, 0.0039, 0.4002], ["O", 0.2517, 0.4733, 0.3169], ["Si", 0.5686, 0.6495, 0.7372], ["Zr", 0.7747, 0.3524, 0.5892], ["O", 0.0086, 0.8366, 0.4079], ["O", 0.3575, 0.2596, 0.3453], ["O", 0.9623, 0.4513, 0.6196], ["O", 0.4905, 0.2147, 0.8306], ["O", 0.3324, 0.1417, 0.5223], ["O", 0.2932, 0.8483, 0.4455], ["O", 0.9759, 0.7918, 0.7535], ["Zr", 0.4122, 0.8914, 0.3883], ["Si", 0.7377, 0.224, 0.5005], ["O", 0.3031, 0.285, 0.6926], ["Si", 0.3227, 0.1085, 0.8435], ["O", 0.8553, 0.3368, 0.4121], ["O", 0.8155, 0.455, 0.2857], ["O", 0.3974, 0.1515, 0.6172], ["O", 0.8523, 0.3752, 0.5196], ["O", 0.143, 0.2267, 0.5108], ["O", 0.2301, 0.6662, 0.6138], ["O", 0.4724, 0.5333, 0.3886], ["O", 0.3427, 0.818, 0.7493], ["Si", 0.2072, 0.5389, 0.3606], ["O", 0.1528, 0.4351, 0.5649], ["H", 0.8148, 0.7562, 0.1872], ["H", 0.2996, 0.1521, 0.25], ["H", 0.5133, 0.1277, 0.2612], ["H", 0.2454, 0.3392, 0.2245], ["H", 0.5742, 0.5717, 0.8494], ["H", 0.3949, 0.1345, 0.9218], ["H", 0.1261, 0.0757, 0.9182], ["H", 0.5351, 0.4176, 0.8513]]}, "definitions": "The barrier for holes is the channel's valence edge less the insulator's, and that for electrons is the insulator's conduction edge less the channel's. By our own rule, the glass's valence edge passes over one filled level for every 20 anions, which in oxides usually puts it 0.2 to 0.7 eV under the highest, and with nitrogen can put it further. Its conduction edge passes over up to as many empty levels that are spread over fewer than ten atoms.", "run_times": ["r²SCAN and HSE06 on the channel in our DFT code, 2 runs (3 to 12 atoms): 8 to 30 s each on 16 vCPUs (AMD EPYC, Intel Xeon).", "melt, quench and vibrations of the glass with PET-MAD, 6 runs (105 atoms): 2,096 to 2,919 s each on 4 vCPUs (AMD EPYC).", "r²SCAN relaxation of the glass in our DFT code, 6 runs (105 atoms): 147 to 298 s each on 16 vCPUs (AMD EPYC, Intel Xeon).", "levels of the glass in our DFT code, once with HSE06 and twice with dielectric-dependent PBE0, 6 runs (105 atoms): 172 to 448 s each on 16 vCPUs (AMD EPYC, Intel Xeon).", "melt and quench of the film with PET-MAD, 16 runs (132 atoms): 1,744 to 2,681 s each on 4 vCPUs (AMD EPYC).", "relaxation of the sheet on the film with PET-MAD and D3, 16 runs (168 atoms): 246 to 754 s each on 4 vCPUs (AMD EPYC, Intel Xeon).", "r²SCAN+rVV10 relaxation of the stack in our DFT code, 16 runs (168 atoms): 66 to 124 s each on 16 vCPUs (AMD EPYC, Intel Xeon)."]}